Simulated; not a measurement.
{"formula": "KSc2F7", "space_group": "Cmmm", "property": "point defect", "of": {"defect": "interstitial F"}, "method": {"name": "DD-RSH-CAM supercell at one k-point, with the atoms held where r²SCAN left them after a search in PBEsol, and corrected for its size", "program": "VASP 6.6.1, with our DFT code for the band gap and the permittivities, and pydefect 0.10.1 for the correction"}, "notes": ["Charges from +1 to −1 were calculated, in a supercell of 60 atoms whose images lie 10.2 Å apart. There, at one mean-value k-point, away from Γ, VASP relaxed nine defect structures with PBEsol, and then, with r²SCAN, the best at each charge that the defect held. A relaxation stops, often at its first step in the second functional, once it is predicted to gain under 4 meV more in the first or 8 meV in the second, and that gain is counted. One that runs out of steps may have up to 50 meV left. The size correction (after Kumagai and Oba) uses a static permittivity of 7.5 to 11.6 by axis.", "Each charge's spin was chosen at a k-point that splits degenerate levels, and in PBEsol unless another came close there, so a higher one may be the true one. Only its likeliest places were calculated, so a lower one may have been missed. Only the nearest neighbours are listed, so longer bonds may be left out.", "The remaining notes are on the crystal's structure and ground state.", "The gap of a halide in r²SCAN is typically 25 to 35% too narrow, by our tests."], "caution": "Some of these results are doubtful; see the notes after them.", "structure": {"cell": {"a": 6.525, "b": 10.59, "c": 4.043}, "sites": [["K", "2a", 0, 0, 0], ["Sc", "4j", 0, 0.3068, 0.5], ["F", "2c", 0.5, 0, 0.5], ["F", "4i", 0, 0.2968, 0], ["F", "8q", 0.1893, 0.1444, 0.5]], "relaxed_in": "r²SCAN", "starting_structure": "a calculated one from the Materials Project"}, "values": {"host_band_gap_eV": 12.92, "stable_charges": [1, 0, -1], "transition_levels": [{"charges": "+1/0", "above_valence_band_eV": 2.27, "below_conduction_band_eV": 10.66}, {"charges": "0/-1", "above_valence_band_eV": 4.82, "below_conduction_band_eV": 8.1}]}, "ground_state": {"method": "r²SCAN", "program": "our DFT code", "energy_above_hull_meV_per_atom": 0, "magnetic_order": "none"}, "notes_on_the_results": {"notes": ["VASP then ran DD-RSH-CAM on three of the defect's structures and on the perfect cell, with the atoms held. Those are the states that were stable in r²SCAN or might become so, and the hybrid hasn't tested any other charge. The valence-band top is the perfect cell's highest level, moved by r²SCAN's step from its k-point to the true top, and the gap of 12.9 eV is DD-RSH-CAM's by our DFT code. DD-RSH-CAM's share of exact exchange falls from 100% at short range to 44% at long range, which is the inverse of the crystal's electronic permittivity, and is half way between at 0.3 Å.", "As the Fermi level rises through the gap, the defect's charge goes from +1 to 0, then −1. (+1/0) lies 2.27 eV above the valence-band top and 10.66 eV below the conduction-band bottom. (0/−1) lies 4.82 eV above the valence-band top and 8.10 eV below the conduction-band bottom.", "Counting from the valence-band top, the study from r²SCAN's energies, in HSE06's gap of 8.3 eV, has (+1/0) at 0.66 eV; (0/−1) at 2.14 eV. That puts (+1/0) 7.68 eV and (0/−1) 6.20 eV below HSE06's conduction-band bottom.", "At a charge of −1, it has 2 Sc at 2.15 Å and 1 F at 2.31 Å, and one F atom has moved 1.0 Å away from it. At a charge of 0, with one unpaired electron and 96% of the atoms' spin on two F, it has 1 F at 1.92 Å and 2 Sc at 2.31 Å, and one F atom has moved 0.9 Å away from it. At a charge of +1, it has 2 F at 1.70 to 1.73 Å, and one F atom has moved 0.8 Å towards it.", "At a charge of +1, DD-RSH-CAM leaves a force of 1.6 eV/Å, net of any in the perfect cell, on an atom, so that state might gain up to some tenths of an eV by relaxing.", "In the study in r²SCAN, the last hole at a charge of +1 is bound hardly more deeply, if at all, than one that traps itself in the perfect crystal, which gains 1.97 eV with its self-interaction avoided. So it may belong or pass to the host, and that charge may not be stable. In our tests on seven alkali halides, DD-RSH-CAM's gap was within 0.45 eV of the measured one in five, and 0.8 and 1.3 eV too wide in the two fluorides. So this gap may be too wide, and levels may lie nearer one edge or both than is given."], "on_the_method": {"known_error": "This sort of defect wasn't checked systematically, but donors' levels deeper than 0.1 eV were 0.4 eV from measured ones on average, and anion vacancies' 0.2 eV."}}, "run_times": {"this_property": ["Our DFT code, r²SCAN DFPT permittivity and Born charges with their ground state (10 atoms, 72 k-points, further k-points of its own for the field's response): 9 s on 16 vCPUs (AMD EPYC).", "Our DFT code, RPA@r²SCAN dielectric matrix at one q-point with its ground state (10 atoms, 4 k-points, 1,254 empty bands, 150 eV screening cutoff): 17 s on 16 vCPUs (Intel Xeon).", "Our DFT code, DD-RSH-CAM single point (10 atoms, 45 k-points): 19 s on 16 vCPUs (Intel Xeon).", "Our DFT code, DD-RSH-CAM's screened stand-in single point with band energies (10 atoms, 45 k-points, bands at 3 k-points): 32 s on 16 vCPUs (AMD EPYC).", "Our DFT code, r²SCAN single point (10 atoms, 72 k-points): 8 s on 4 vCPUs (Intel Xeon).", "Our DFT code, HSE06 single point with band energies (10 atoms, 45 k-points, bands at 3 k-points): 15 s on 16 vCPUs (Intel Xeon).", "Our DFT code, r²SCAN single point with band energies (10 atoms, 175 k-points, bands at 4 k-points): 14 s on 4 vCPUs (Intel Xeon).", "Our DFT code, r²SCAN DFPT Γ-point phonons, permittivity and Born charges with their ground state (10 atoms, 72 k-points, further k-points of its own for the field's response): 17 s on 16 vCPUs (AMD EPYC).", "pydefect, finite-size charge corrections, 11 runs: 1 to 3 s each on 4 vCPUs (AMD EPYC), summing to 25 s.", "Its runs, timed or not, include those on the perfect crystal, and the semilocal search for the defect's structures."]}}